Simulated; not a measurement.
{"material": "amorphous Ti₇₅Si₁₃W₁₂ oxide", "family": "optical oxide films and glasses", "design": {"base": "Ti", "second": "W", "second_percent": 12, "third": "Si", "third_percent": 13, "fourth": null, "fourth_percent": 0}, "nominal_atomic_percent": {"O": 67.95, "Si": 4.17, "Ti": 24.04, "W": 3.85}, "method": "One cell of this glass, which learned potentials quenched from the melt and DFT then relaxed. One cell's values scatter about the glass's. Springs kept the hot anions from pairing. So fast a quench leaves more disorder than a real glass has, and the composition may really crystallise or unmix. VASP then calculated the cells in r²SCAN+rVV10 at one k-point, without spin. A cell counts as relaxed if no force is over 0.15 eV/Å. A learned potential proposes how the ions follow a strain or a field, and directions in which it slides are pinned. That can leave one cell's modulus a fifth too high. The moduli are Voigt's averages, an upper bound. Neighbours are counted within 1.32 times the cation's usual distance to its three nearest anions, and their means are over the cations. The mean bond length averages each kind of bond's median. The formation energy is from the elements' crystals and molecules, whose runs had their own cutoff and k-meshes, with no correction. The electrons' responses are plain r²SCAN's. The spectrum is of independent electrons on a finer mesh, with the empty bands raised by HSE06's shift. Tauc's line is fitted where α is 30,000 to 200,000 per cm, and no gap is given where it ends well below the cells' lowest transitions. The index is at 633 nm, from ε∞ in a finite field, with that spectrum's dispersion.", "check_against_measurements": {"summary": "Against measurements on dense films and bulk glasses of oxides and oxynitrides, this method's mean error, and its root-mean-square error in a change, were: density 1% low and 5% (45 cases); Young's modulus 18% low and 21% (29 cases); index 1% high and 3% (34 cases); dielectric constant κ 3% low and 37% (76 cases); Tauc gap 13% low and 23% (31 cases, and 1 with no value). Over amorphous materials of all sorts, they were 1% high and 2% for 50 bond lengths, and 1% high and 13% for 53 coordination numbers. No formation energy or thermal conductivity was compared.", "properties": {"density": {"bar": "met", "least_change_taken_as_resolved": "12%"}, "Young's modulus": {"bar": "missed, with an error in a change of 21% (23% among films), against a bar of 11% and 64% for predicting no change", "least_change_taken_as_resolved": "26%"}, "refractive index": {"bar": "missed, with an error in a change of 4.1% among films, against a bar of 3.5% and 19% for predicting no change", "least_change_taken_as_resolved": "7%"}, "dielectric constant κ": {"bar": "missed, with an error in a change of 37% (45% among films), against a bar of 15% and 90% for predicting no change", "least_change_taken_as_resolved": "57%"}, "Tauc gap": {"bar": "missed, with an error in a change of 23%, against a bar of 9% and 39% for predicting no change", "least_change_taken_as_resolved": "26%"}, "mean bond length": {"bar": "missed, with an error in a change of 2.7% among films, against a bar of 2% and 22% for predicting no change", "least_change_taken_as_resolved": "4%"}, "mean coordination number": {"bar": "missed, with an error in a change of 13% (15% among films), against a bar of 10% and 69% for predicting no change", "least_change_taken_as_resolved": "17%"}}}, "atoms_in_the_cell": {"O": 68, "Si": 4, "Ti": 24, "W": 4}, "density_g_per_cm3": 4.052, "youngs_modulus_gpa": 82.379, "mean_coordination": 5.188, "mean_bond_length_angstrom": 1.883, "formation_energy_ev_per_atom": -3.066, "bulk_modulus_gpa": 75.746, "shear_modulus_gpa": 31.234, "failures": [], "structure_from_the_learned_potential": {"cubic_cell_side_angstrom": 10.82, "positions_angstrom": {"O": [[4.438, 0.305, 2.284], [7.406, 4.505, 1.358], [9.405, 3.204, 7.15], [0.989, 9.871, 5.407], [6.462, 8.533, 4.922], [10.177, 10.578, 7.465], [2.489, 1.848, 3.504], [9.98, 7.989, 6.679], [3.811, 2.684, 9.821], [1.537, 4.022, 0.353], [3.302, 0.628, 5.642], [1.753, 9.925, 7.926], [5.581, 7.517, 10.818], [10.343, 0.858, 3.956], [6.38, 9.202, 8.977], [3.746, 6.8, 3.12], [4.169, 3.037, 1.742], [0.631, 4.155, 6.069], [4.59, 3.127, 5.005], [9.788, 5.063, 10.65], [5.467, 8.327, 2.432], [8.96, 2.036, 1.642], [9.088, 8.469, 9.082], [7.562, 10.2, 3.141], [7.549, 10.132, 0.564], [9.851, 8.827, 4.143], [8.571, 7.985, 1.843], [0.478, 8.123, 2.156], [5.08, 1.694, 7.69], [9.818, 10.271, 1.781], [8.059, 6.627, 4.073], [0.822, 3.559, 8.742], [9.446, 0.33, 9.976], [5.796, 0.218, 4.861], [3.563, 9.271, 4.581], [0.366, 6.299, 4.179], [2.817, 4.5, 3.299], [9.383, 5.424, 2.477], [1.856, 10.271, 2.673], [8.469, 5.641, 6.503], [5.137, 6.49, 5.267], [0.821, 9.387, 10.56], [4.667, 6.91, 8.247], [2.894, 8.274, 0.869], [2.864, 5.384, 5.55], [1.207, 1.111, 9.374], [2.801, 7.872, 6.584], [4.403, 9.906, 7.388], [8.655, 3.478, 4.206], [1.995, 5.897, 8.556], [4.459, 0.096, 10.216], [2.359, 1.658, 0.848], [4.128, 4.422, 7.681], [5.726, 4.913, 2.939], [10.288, 5.544, 8.196], [7.695, 6.195, 9.317], [6.807, 3.902, 7.77], [0.993, 6.775, 0.021], [7.088, 0.7, 9.192], [6.193, 2.033, 0.67], [4.181, 5.567, 0.902], [7.221, 7.529, 7.274], [8.309, 2.972, 9.931], [0.508, 3.488, 3.103], [8.284, 10.241, 5.695], [6.748, 4.732, 5.127], [7.016, 2.133, 5.905], [5.905, 4.418, 10.138]], "Si": [[10.745, 4.103, 7.496], [7.044, 10.037, 4.648], [8.344, 9.569, 1.876], [1.221, 8.193, 0.72]], "Ti": [[4.345, 4.838, 4.368], [4.741, 7.986, 4.137], [5.106, 3.458, 8.692], [9.79, 7.071, 3.001], [8.087, 9.901, 9.613], [3.196, 6.082, 7.353], [4.981, 1.571, 5.822], [7.759, 4.928, 3.27], [8.061, 4.692, 10.454], [0.127, 10.038, 3.142], [0.675, 5.251, 9.99], [2.016, 2.587, 10.055], [2.217, 3.038, 2.23], [7.964, 1.576, 0.135], [7.039, 6.656, 5.631], [4.387, 1.321, 0.817], [0.256, 10.505, 9.235], [8.916, 6.866, 7.985], [9.814, 2.407, 3.204], [5.413, 0.031, 8.752], [3.192, 0.169, 3.605], [5.485, 4.148, 1.157], [1.291, 4.883, 4.517], [6.146, 7.357, 8.991]], "W": [[10.052, 9.586, 5.971], [2.816, 9.657, 6.554], [7.789, 3.651, 6.327], [4.353, 7.309, 1.336]]}}, "structure_relaxed_by_dft": {"cubic_cell_side_angstrom": 10.812, "positions_angstrom": {"O": [[4.439, 0.315, 2.294], [7.402, 4.513, 1.365], [9.407, 3.169, 7.145], [0.981, 9.883, 5.445], [6.438, 8.504, 4.932], [10.127, 10.543, 7.497], [2.497, 1.879, 3.512], [9.981, 7.951, 6.68], [3.847, 2.683, 9.837], [1.579, 4.044, 0.335], [3.275, 0.636, 5.656], [1.746, 9.911, 7.945], [5.574, 7.534, 10.812], [10.333, 0.881, 3.906], [6.388, 9.2, 8.932], [3.673, 6.835, 3.119], [4.185, 3.037, 1.734], [0.633, 4.14, 6.048], [4.587, 3.108, 4.997], [9.81, 5.05, 10.645], [5.469, 8.296, 2.472], [8.973, 2.061, 1.626], [9.064, 8.447, 9.077], [7.532, 10.169, 3.135], [7.521, 10.071, 0.54], [9.857, 8.837, 4.145], [8.557, 7.947, 1.861], [0.473, 8.123, 2.152], [5.075, 1.696, 7.692], [9.773, 10.258, 1.764], [8.059, 6.614, 4.081], [0.849, 3.559, 8.725], [9.433, 0.346, 9.988], [5.772, 0.196, 4.869], [3.537, 9.288, 4.584], [0.377, 6.301, 4.183], [2.838, 4.5, 3.299], [9.375, 5.41, 2.484], [1.843, 10.28, 2.675], [8.466, 5.604, 6.487], [5.113, 6.475, 5.289], [0.804, 9.406, 10.569], [4.681, 6.904, 8.237], [2.894, 8.301, 0.871], [2.873, 5.369, 5.544], [1.216, 1.131, 9.366], [2.797, 7.865, 6.561], [4.399, 9.904, 7.375], [8.633, 3.48, 4.22], [2.008, 5.902, 8.538], [4.459, 0.095, 10.205], [2.369, 1.668, 0.849], [4.128, 4.415, 7.674], [5.714, 4.946, 2.941], [10.291, 5.521, 8.181], [7.708, 6.183, 9.318], [6.807, 3.897, 7.763], [0.998, 6.79, 10.81], [7.082, 0.708, 9.185], [6.212, 2.027, 0.658], [4.173, 5.573, 0.912], [7.223, 7.497, 7.274], [8.315, 2.991, 9.9], [0.522, 3.516, 3.079], [8.265, 10.203, 5.696], [6.713, 4.722, 5.135], [6.995, 2.112, 5.912], [5.91, 4.427, 10.135]], "Si": [[10.743, 4.076, 7.482], [7.02, 10.007, 4.646], [8.307, 9.533, 1.866], [1.225, 8.2, 0.717]], "Ti": [[4.356, 4.819, 4.388], [4.688, 7.967, 4.167], [5.126, 3.46, 8.677], [9.791, 7.057, 3.012], [8.087, 9.89, 9.59], [3.217, 6.093, 7.339], [4.974, 1.56, 5.833], [7.742, 4.926, 3.273], [8.083, 4.702, 10.462], [0.105, 10.037, 3.111], [0.702, 5.257, 9.963], [2.049, 2.594, 10.046], [2.226, 3.061, 2.217], [7.986, 1.586, 0.099], [7.019, 6.645, 5.63], [4.419, 1.323, 0.813], [0.26, 10.519, 9.238], [8.92, 6.841, 7.971], [9.813, 2.44, 3.184], [5.409, 0.026, 8.739], [3.177, 0.194, 3.603], [5.479, 4.169, 1.149], [1.302, 4.877, 4.509], [6.152, 7.355, 9.003]], "W": [[10.033, 9.567, 5.987], [2.797, 9.663, 6.547], [7.793, 3.634, 6.309], [4.345, 7.319, 1.35]]}}, "run_times": ["melt and quench on the learned potential PET-MAD-S 1.6 (with VASP's single points, to correct its pressure), 6 runs (99 to 100 atoms): 3,872 to 6,516 s each on 4 vCPUs (AMD EPYC, Intel Xeon).", "r²SCAN+rVV10 relaxation in VASP, 6 runs (99 to 100 atoms): 1,104 to 3,729 s each on 16 vCPUs (AMD EPYC, Intel Xeon).", "r²SCAN response to a field in VASP, 4 runs (100 atoms): 1,326 to 3,107 s each on 16 vCPUs (AMD EPYC, Intel Xeon).", "r²SCAN response to a field in VASP (again, by damped steps, as the Born charges had missed their sum rule), 3 runs (100 atoms): 3,555 to 5,144 s each on 16 vCPUs (AMD EPYC).", "r²SCAN+rVV10 force constants in VASP, 4 runs (100 atoms): 636 to 815 s each on 16 vCPUs (AMD EPYC, Intel Xeon).", "r²SCAN+rVV10 elastic constants in VASP, 6 runs (99 to 100 atoms): 1,139 to 2,116 s each on 16 vCPUs (AMD EPYC, Intel Xeon).", "HSE06 levels in VASP, 4 runs (100 atoms): 197 to 305 s each on 16 vCPUs (AMD EPYC, Intel Xeon).", "r²SCAN optical spectrum in VASP, 4 runs (100 atoms): 639 to 782 s each on 16 vCPUs (AMD EPYC, Intel Xeon)."]}